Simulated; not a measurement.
{"title": "AsH₃(g) → AsH₂* + H*, at two bonded surface atoms (bare Ga and bare As) on GaAs(111)A-2×2", "sort": "dissociative adsorption", "process": "epitaxy on GaAs from the vapour, or its doping, pretreatment or contamination", "equation": "AsH₃(g) → AsH₂* + H*", "surface": "GaAs(111)A-2×2: one Ga vacancy in each 2×2 unit. It is clean. The site is two bonded surface atoms (Ga and As), which are bare. In the equation, * marks a group on the surface.", "molecules": ["arsine"], "series": [{"series": "dissociative adsorption, as the face changes (reaction: AsH₃(g) → AsH₂* + H*; crystal: GaAs; cover of the other sites: none)", "what_changes": "the face", "here": "(111)A-2×2, at two bonded surface atoms (bare Ga and bare As)"}, {"series": "dissociative adsorption, as the reaction changes (crystal: GaAs; face: (111)A-2×2; cover of the other sites: none; at two bonded surface atoms (bare Ga and bare As))", "what_changes": "the reaction", "here": "AsH₃(g) → AsH₂* + H*"}, {"series": "dissociative adsorption, as the crystal changes (reaction: AsH₃(g) → AsH₂* + H*; face: (111)A-2×2; cover of the other sites: none; site: two bonded surface atoms)", "what_changes": "the crystal", "here": "GaAs, at two bonded surface atoms (bare Ga and bare As)"}], "method": {"slab": "The slab has 8 atomic layers, and was built at the bulk's r²SCAN+rVV10 lattice constants. Its lowest two layers are held, as is the underside's ending of H on three dangling bonds in four. The top's reconstruction and cover were chosen, and weren't tested against others. For this record DFT relaxed all but the 33 held atoms of the slab's 102 (Ga₄₅As₄₈H₉), in a periodic cell of 13.83 by 13.83 Å at 60° (1.66 nm²) that is 30 Å high.", "dft": "Plane-wave PAW DFT in our DFT code, with a cutoff of 510 eV (around which the plane waves fade out), a 2×2 mesh of k-points shifted from Γ by 0.5 and 0.5 of a step, Gaussian smearing of 0.02 eV and a dipole correction. Each gas is one molecule in a box, at the same cutoff. Structures were converged on r²SCAN+rVV10's own forces, to 0.03 eV/Å unless a doubt says otherwise, by our optimiser, in which a learned potential only chooses the next point. Each energy is then a single point with a search for lower electronic states, magnetic ones included. The values in HSE06-D3(BJ), rev-vdW-DF2, RPBE and ωB97M-V are such single points on r²SCAN+rVV10's structures, and not those methods' own minima or saddles. RPBE has no dispersion term, so can put a state that dispersion binds, as it does a large adsorbed molecule, far too high.", "search": "Paths were searched with the potential PET-MAD (PET-MAD-S 1.6, learned from r²SCAN without spin), with D3(BJ) added. From 2 choices of reacting atoms it relaxed 106 poses with the bonds half made, tried to climb from 16 of them to saddles, and drove the bonds from 10 other starts, and found 21 paths, repeats included. The choices were of these sorts: AsH₂ goes to the Ga atom and H to the As atom; AsH₂ goes to the As atom and H to the Ga atom. 4 of the lowest paths were then tried in DFT. The record gives one that runs downhill from the gas if there is one, and otherwise the lowest, preferring those without side reactions. Each saddle has a negative curvature in DFT, and was followed down on both sides. A lower path, or another reaction altogether, may exist. Any barrier between the gas and the path's start wasn't searched for in DFT.", "zero_point_terms": "They are harmonic, from the vibrations of 10 atoms at and around the reacting bonds, with all the others held. Each is for r²SCAN+rVV10's own states, and needn't suit a method whose value is between others.", "warnings": "The optimiser's points go through the program's interface for dynamics, which can warn of a trajectory's energy whenever the search jumps to an unrelated structure. A real change of electronic state at a given structure shows against its single point, and is then listed as a doubt."}, "known_errors": ["This sort of step missed our check against measurements. Against 3 measured activation energies of hydrides' and HCl's sticking on Si(001) and Ge(001), with zero-point terms added and the lowest of our mechanisms for each, r²SCAN+rVV10 was off by 0.33 eV on average (98% of their mean size), and too low in each. On the same structures the error was 0.26 eV (77%) in HSE06-D3(BJ), 0.21 eV (62%) in rev-vdW-DF2, 0.19 eV (57%) in RPBE. An apparent activation energy of sticking is only a rough measure of the saddle's energy from the gas.", "In 94 random steps of this kind, a second search with two to four times the tries found a path more than 0.1 eV lower, or one with no barrier, in 6, where barriers averaged 1.0 eV. Six slower ones hadn't ended, and neither search can find a mechanism that wasn't among its routes.", "On our structures, mostly of non-metals, VASP's single points repeated 133 of r²SCAN+rVV10's barriers to 0.008 eV on average (1% of their mean size), and 159 reaction energies to 0.012 eV (1%). A finer k-mesh moved such values by under 0.01 eV on average (under 1%), and by 0.17 eV at most.", "Energies are electronic ones, extrapolated to no smearing, with no zero-point, thermal or entropy terms and no spin–orbit coupling. They hold for this slab and coverage, and the slab's size wasn't varied for this case."], "reacting_bonds": {"site_and_mechanism": "AsH₂ goes to the Ga atom and H to the As atom", "bonds_to_form": ["As103–Ga4", "H104–As13"], "bonds_to_break": ["As103–H104"]}, "outcome": "One saddle was found on the path.", "values": [{"quantity": "barrier", "definition": "The energy of the saddle less that of the path's start.", "eV": {"r²SCAN+rVV10": 1.05, "HSE06-D3(BJ)": 1.09, "rev-vdW-DF2": 1.05, "RPBE": 1.12, "ωB97M-V": 1.37}, "agreement": "The slab's 4 methods with dispersion span 0.32 eV, or 30% of r²SCAN+rVV10's value.", "zero_point_term_to_add_eV": {"r²SCAN+rVV10": -0.09}}, {"quantity": "saddle's energy from the gas", "definition": "The energy of the saddle less that of the reactants apart. It's negative where the saddle lies below the gas's level.", "eV": {"r²SCAN+rVV10": 0.63, "HSE06-D3(BJ)": 0.54, "rev-vdW-DF2": 0.74, "RPBE": 1.16, "ωB97M-V": 0.98}, "agreement": "The slab's 4 methods with dispersion agree on the sign, and span 0.44 eV, or 70% of r²SCAN+rVV10's value. RPBE, without dispersion, has the same sign as r²SCAN+rVV10.", "zero_point_term_to_add_eV": {"r²SCAN+rVV10": -0.04}}, {"quantity": "reverse barrier", "definition": "The energy of the saddle less that of the path's end.", "eV": {"r²SCAN+rVV10": 1.14, "HSE06-D3(BJ)": 1.17, "rev-vdW-DF2": 1.03, "RPBE": 1.13, "ωB97M-V": 1.45}, "agreement": "The slab's 4 methods with dispersion span 0.42 eV, or 37% of r²SCAN+rVV10's value.", "zero_point_term_to_add_eV": {"r²SCAN+rVV10": -0.07}}, {"quantity": "largest rise", "definition": "Each method's own largest rise from one state to a later one, between the reactants and the products, among the states that it calculated. In r²SCAN+rVV10 it's from the path's start to the saddle.", "eV": {"r²SCAN+rVV10": 1.05, "HSE06-D3(BJ)": 1.09, "rev-vdW-DF2": 1.05, "RPBE": 1.16, "ωB97M-V": 1.37}, "agreement": "The slab's 4 methods with dispersion span 0.32 eV, or 30% of r²SCAN+rVV10's value.", "zero_point_term_to_add_eV": {"r²SCAN+rVV10": -0.09}}, {"quantity": "adsorption energy", "definition": "The energy of the path's start less that of the reactants apart. It's negative where the gas binds, before it reacts. Only places near the reacting sites were searched.", "eV": {"r²SCAN+rVV10": -0.42, "HSE06-D3(BJ)": -0.55, "rev-vdW-DF2": -0.31, "RPBE": 0.04, "ωB97M-V": -0.4}, "agreement": "The slab's 4 methods with dispersion agree on the sign, and span 0.24 eV, or 57% of r²SCAN+rVV10's value. RPBE, without dispersion, has the opposite sign to r²SCAN+rVV10.", "zero_point_term_to_add_eV": {"r²SCAN+rVV10": 0.05}}, {"quantity": "reaction energy", "definition": "The energy of the path's end less that of the reactants apart. It's negative where the step releases energy. The product is the minimum in which this path ends, and may not be the lowest.", "eV": {"r²SCAN+rVV10": -0.51, "HSE06-D3(BJ)": -0.63, "rev-vdW-DF2": -0.29, "RPBE": 0.03, "ωB97M-V": -0.47}, "agreement": "The slab's 4 methods with dispersion agree on the sign, and span 0.34 eV, or 67% of r²SCAN+rVV10's value.", "zero_point_term_to_add_eV": {"r²SCAN+rVV10": 0.03}}], "rate_constants": {"about": "log₁₀ of rates in s⁻¹ over one saddle at one site, by harmonic transition-state theory. Each takes its method's energies, and r²SCAN+rVV10's quantum vibrations of the atoms that the zero-point terms cover, with those under 50 cm⁻¹ raised to that. The spread is that of the methods with dispersion. It isn't the whole error, since tunnelling, other paths, anharmonic motion and the other atoms' entropy are left out. None is given where a barrier is too low for the theory, or from a molecule that the method binds by under 3kT. They haven't been checked against measurements, and aren't rates of growth or etching.", "tables": [{"of": "From the gas over the saddle. It's for a free site and an ideal gas at 1 Torr, and holds while adsorbed molecules mostly desorb again. None is given where they would mostly fill the site.", "rates": [{"celsius": 400, "log10_per_second": {"r²SCAN+rVV10": -2.3, "HSE06-D3(BJ)": -1.7, "rev-vdW-DF2": -3.1, "RPBE": -6.3, "ωB97M-V": -4.9}, "spread_in_decades": 3.2}, {"celsius": 550, "log10_per_second": {"r²SCAN+rVV10": -1.4, "HSE06-D3(BJ)": -0.8, "rev-vdW-DF2": -2.0, "RPBE": -4.6, "ωB97M-V": -3.5}, "spread_in_decades": 2.7}, {"celsius": 700, "log10_per_second": {"r²SCAN+rVV10": -0.7, "HSE06-D3(BJ)": -0.2, "rev-vdW-DF2": -1.3, "RPBE": -3.4, "ωB97M-V": -2.5}, "spread_in_decades": 2.3}]}, {"of": "From the path's start over the saddle. The molecule can desorb instead, so this doesn't rank gases by how readily they react.", "rates": [{"celsius": 400, "log10_per_second": {"r²SCAN+rVV10": 4.8, "HSE06-D3(BJ)": 4.5, "rev-vdW-DF2": 4.8, "RPBE": null, "ωB97M-V": 2.4}, "spread_in_decades": 2.4}, {"celsius": 550, "log10_per_second": {"r²SCAN+rVV10": 6.1, "HSE06-D3(BJ)": 5.9, "rev-vdW-DF2": 6.1, "RPBE": null, "ωB97M-V": 4.1}, "spread_in_decades": 2.0}, {"celsius": 700, "log10_per_second": {"r²SCAN+rVV10": 7.1, "HSE06-D3(BJ)": 6.8, "rev-vdW-DF2": 7.1, "RPBE": null, "ωB97M-V": 5.4}, "spread_in_decades": 1.7}]}, {"of": "Backwards from the path's end over the saddle.", "rates": [{"celsius": 400, "log10_per_second": {"r²SCAN+rVV10": 4.7, "HSE06-D3(BJ)": 4.4, "rev-vdW-DF2": 5.5, "RPBE": 4.7, "ωB97M-V": 2.3}, "spread_in_decades": 3.2}, {"celsius": 550, "log10_per_second": {"r²SCAN+rVV10": 6.1, "HSE06-D3(BJ)": 5.9, "rev-vdW-DF2": 6.8, "RPBE": 6.2, "ωB97M-V": 4.2}, "spread_in_decades": 2.6}, {"celsius": 700, "log10_per_second": {"r²SCAN+rVV10": 7.2, "HSE06-D3(BJ)": 7.0, "rev-vdW-DF2": 7.7, "RPBE": 7.2, "ωB97M-V": 5.5}, "spread_in_decades": 2.2}]}]}, "states": {"about": "All of these are r²SCAN+rVV10's, unless a key names another method. An atom's number is its place in the cell, and a bonded neighbour is any atom within about 1.3 times the sum of the covalent radii, which at a saddle can be a mere contact. Energies count from the surface before the step, with any arriving gas far away. An imaginary wavenumber is from DFT's curvature along a direction that the optimiser's model gave, so its size is a lower limit. Stiff vibrations are the harmonic ones above 1300 cm⁻¹, of the atoms around the reacting bonds alone. A slab's gap and edges are those of the whole thin slab at its k-points, surface states and underside included, so they aren't the material's own. Those points omit Γ, so they can overstate even the slab's gap, and serve only to compare states. Where a molecule has no bound empty level, its LUMO is a state of its box. The dipole is the whole cell's, and is positive where its positive end is on top.", "in_order": [{"state": "the surface before the step", "is": "a minimum", "bonded_neighbours_Å": {"Ga4": "As13 2.40, As17 2.40, As14 2.49", "As13": "Ga4 2.40, Ga3 2.40, Ga25 2.50"}, "bader_charges_e": {"Ga4": 0.63, "As13": -0.56}, "gap_eV": {"r²SCAN+rVV10": 1.33, "HSE06-D3(BJ)": 1.68}, "band_edges_from_the_vacuum_eV": {"r²SCAN+rVV10": {"highest_filled": -4.57, "lowest_empty": -3.23}, "HSE06-D3(BJ)": {"highest_filled": -4.68, "lowest_empty": -2.99}}, "dipole_e_Å": 0.04}, {"state": "the arriving gas", "is": "a molecule of AsH₃", "lengths_Å": {"As103–H104": 1.52}, "stiff_vibrations_per_cm": [2189, 2204, 2204], "bonded_neighbours_Å": {"As103": "H106 1.52, H105 1.52, H104 1.52", "H104": "As103 1.52"}, "bader_charges_e": {"As103": 0.75, "H104": -0.25}, "homo_lumo_gap_eV": {"r²SCAN+rVV10": 6.79, "HSE06-D3(BJ)": 6.85}}, {"state": "the path's start", "is": "a minimum", "energy_eV": -0.42, "lengths_Å": {"As103–Ga4": 2.71, "H104–As13": 3.98, "As103–H104": 1.51}, "stiff_vibrations_per_cm": [2203, 2226, 2240], "bonded_neighbours_Å": {"Ga4": "As17 2.42, As13 2.42, As14 2.51, As103 2.71", "As13": "Ga3 2.39, Ga4 2.42, Ga25 2.48", "As103": "H104 1.51, H105 1.51, H106 1.51, Ga4 2.71", "H104": "As103 1.51"}, "bader_charges_e": {"Ga4": 0.66, "As13": -0.59, "As103": 0.75, "H104": -0.22, "sum over the atoms from the gas": 0.1}, "gap_eV": {"r²SCAN+rVV10": 1.35, "HSE06-D3(BJ)": 1.71}, "dipole_e_Å": 0.42}, {"state": "the saddle", "is": "a saddle", "energy_eV": 0.63, "lengths_Å": {"As103–Ga4": 2.52, "H104–As13": 1.77, "As103–H104": 1.84}, "angles_deg": {"H104–As103–Ga4": 77, "As103–H104–As13": 120}, "imaginary_wavenumber_per_cm": 761, "stiff_vibrations_per_cm": [2098, 2215], "bonded_neighbours_Å": {"Ga4": "As17 2.41, As13 2.46, As14 2.50, As103 2.52", "As13": "H104 1.77, Ga3 2.39, Ga4 2.46, Ga25 2.48", "As103": "H106 1.51, H105 1.52, H104 1.84, Ga4 2.52", "H104": "As13 1.77, As103 1.84"}, "bader_charges_e": {"Ga4": 0.69, "As13": -0.55, "As103": 0.3, "H104": 0.0, "sum over the atoms from the gas": -0.16}, "gap_eV": {"r²SCAN+rVV10": 1.35, "HSE06-D3(BJ)": 1.71}, "dipole_e_Å": 0.06}, {"state": "the path's end", "is": "a minimum", "energy_eV": -0.51, "lengths_Å": {"As103–Ga4": 2.44, "H104–As13": 1.51, "As103–H104": 4.1}, "stiff_vibrations_per_cm": [2147, 2149, 2164], "bonded_neighbours_Å": {"Ga4": "As103 2.44, As17 2.44, As13 2.49, As14 2.50", "As13": "H104 1.51, Ga3 2.40, Ga25 2.46, Ga4 2.49", "As103": "H105 1.52, H106 1.52, Ga4 2.44", "H104": "As13 1.51"}, "bader_charges_e": {"Ga4": 0.72, "As13": -0.33, "As103": 0.26, "H104": -0.17, "sum over the atoms from the gas": -0.43}, "gap_eV": {"r²SCAN+rVV10": 1.33, "HSE06-D3(BJ)": 1.7}, "dipole_e_Å": -0.18}]}, "structures": {"about": "Positions in Å of the reacting groups and the atoms that hold them, with the vacuum along +z. The slab is periodic in its plane, so two bonded atoms may be printed a cell apart. The minima and saddles are r²SCAN+rVV10's.", "the path's start": "Ga3 12.59 2.15 17.43; Ga4 9.38 4.00 17.61; As13 10.23 1.74 17.39; As14 6.89 4.00 17.29; As17 10.23 6.25 17.40; Ga25 10.37 1.97 14.93; As103 9.11 3.82 20.30; H104 8.36 2.62 20.79; H105 8.42 4.83 21.19; H106 10.32 3.63 21.18", "the saddle": "Ga3 12.69 2.16 17.45; Ga4 9.35 4.08 17.84; As13 10.32 1.89 17.26; As14 6.91 4.02 17.29; As17 10.24 6.30 17.45; Ga25 10.35 1.94 14.78; As103 9.35 2.91 20.06; H104 9.70 1.54 18.89; H105 8.62 3.25 21.36; H106 10.75 3.10 20.57", "the path's end": "Ga3 12.79 2.12 17.48; Ga4 9.23 4.13 18.17; As13 10.40 2.15 17.24; As14 6.89 4.00 17.29; As17 10.22 6.25 17.43; Ga25 10.36 1.98 14.78; As103 9.09 3.71 20.57; H104 9.95 0.81 17.79; H105 8.75 5.17 20.84; H106 10.58 4.00 20.73"}, "run_times": ["relaxations with the learned potential PET-MAD and D3(BJ) (102 atoms): 23 s on 8 vCPUs (AMD EPYC).", "search for the step's paths with the learned potential PET-MAD and D3(BJ) (106 atoms): 2,155 s on 16 vCPUs (AMD EPYC).", "r²SCAN+rVV10 relaxation in our DFT code, with the learned potential PET-MAD choosing the steps, 4 runs (102 to 106 atoms): 139 to 1,078 s each on 16 vCPUs (AMD EPYC, Intel Xeon).", "r²SCAN+rVV10 single point in our DFT code, with a search for lower electronic states, 7 runs (102 to 106 atoms): 306 to 899 s each on 16 vCPUs (AMD EPYC, Intel Xeon).", "r²SCAN+rVV10 relaxation of a molecule in our DFT code, with the learned potential PET-MAD choosing the steps (4 atoms): 14 s on 8 vCPUs (AMD EPYC).", "r²SCAN+rVV10 single point of a molecule in our DFT code, with a search for lower electronic states (4 atoms): 15 s on 8 vCPUs (AMD EPYC).", "r²SCAN+rVV10 search for saddles and their ends in our DFT code, with the learned potential PET-MAD choosing the steps (106 atoms): 5,455 s on 16 vCPUs (AMD EPYC 9755).", "rev-vdW-DF2 single point of a molecule in our DFT code, with a search for lower electronic states (4 atoms): 11 s on 8 vCPUs (AMD EPYC).", "RPBE single point of a molecule in our DFT code, with a search for lower electronic states (4 atoms): 7 s on 8 vCPUs (AMD EPYC).", "HSE06-D3(BJ) single point of a molecule in our DFT code, with a search for lower electronic states (4 atoms): 12 s on 8 vCPUs (AMD EPYC).", "ωB97M-V single point of a molecule in our DFT code, with a search for lower electronic states (4 atoms): 36 s on 8 vCPUs (AMD EPYC).", "rev-vdW-DF2 single point in our DFT code, with a search for lower electronic states (102 atoms): 386 s on 16 vCPUs (Intel Xeon).", "RPBE single point in our DFT code, with a search for lower electronic states (102 atoms): 469 s on 16 vCPUs (AMD EPYC 9755).", "HSE06-D3(BJ) single point in our DFT code, with a search for lower electronic states (102 atoms): 1,688 s on 32 vCPUs (AMD EPYC 9755).", "ωB97M-V single point in our DFT code, with a search for lower electronic states (102 atoms): 7,367 s on 32 vCPUs (AMD EPYC 9755).", "rev-vdW-DF2 single points on 3 structures in our DFT code, with a search for lower electronic states (106 atoms): 879 s on 16 vCPUs (Intel Xeon).", "RPBE single points on 3 structures in our DFT code, with a search for lower electronic states (106 atoms): 572 s on 16 vCPUs (AMD EPYC).", "HSE06-D3(BJ) single points on 3 structures in our DFT code, with a search for lower electronic states (106 atoms): 5,493 s on 32 vCPUs (Intel Xeon).", "ωB97M-V single points on 3 structures in our DFT code, with a search for lower electronic states (106 atoms): 27,671 s on 32 vCPUs (Intel Xeon).", "r²SCAN+rVV10 force constants by finite differences in our DFT code, 4 runs (102 to 106 atoms): 1,608 to 2,875 s each on 16 vCPUs (AMD EPYC, AMD EPYC 9755, Intel Xeon).", "r²SCAN+rVV10 force constants by finite differences in our DFT code (4 atoms): 38 s on 8 vCPUs (AMD EPYC)."]}